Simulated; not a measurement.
{"formula": "Ba2Au2Sn", "space_group": "C2/c", "property": "plasma frequency and Fermi velocity", "method": {"name": "r²SCAN", "program": "The DFT code and BoltzTraP2 26.3.1", "known_error": "In our tests on 28 metals, its plasma frequencies missed the measured ones by 13% in the median and were mostly too high, most of all in the magnets Fe and FeSn, at 1.7 and 2.6 times the measured."}, "notes": ["BoltzTraP2 interpolated the bands from 1403 irreducible k-points. The sums over the Fermi surface are at 300 K, without spin–orbit coupling. The plasma frequency is Drude's, unscreened. All electrons are taken to have one mean free path λ, which isn't calculated. Correlations that make electrons heavier are left out."], "structure": {"cell": {"a": 11.145, "b": 6.258, "c": 9.025, "beta": 105.9}, "sites": [["Ba", "8f", 0.1493, 0.1469, 0.1489], ["Au", "8f", 0.1387, 0.3693, 0.4876], ["Sn", "4e", 0, 0.6572, 0.25]], "relaxed_in": "r²SCAN", "starting_structure": "a calculated one from the Alexandria database"}, "values": {"plasma_frequency_eV": 1.79, "rms_fermi_velocity_1e5_m_per_s": 4.28, "resistivity_times_mean_free_path_1e-16_ohm_m2": 72.0, "lowest_plasma_frequency_eV": 1.24, "highest_plasma_frequency_eV": 2.5, "resistivity_times_mean_free_path_along_best_axis_1e-16_ohm_m2": 38.9, "resistivity_times_mean_free_path_along_worst_axis_1e-16_ohm_m2": 137}, "ground_state": {"method": "r²SCAN", "program": "dft", "energy_above_hull_meV_per_atom": 38, "magnetic_order": "none"}, "notes_on_the_results": {"notes": ["The plasma frequency is 2.50 eV at 8° from [10−1], 1.36 at 4° from [101] and 1.24 along b, with a root mean square of 1.79. On their own k-mesh, these sums have 0.20 states per eV and atom at the Fermi level.", "The resistivity times λ is 38.9 × 10⁻¹⁶ Ω m² at 9° from [10−1], 116 at 3° from [101] and 137 along b, with a harmonic mean of 72.0.", "The remaining notes are on the crystal's structure and ground state.", "Another structure of this formula, one from Alexandria in space group Immm, lies 9 meV per atom below the crystal."]}, "run_times": {"this_property": ["r²SCAN single point with band energies, 8 runs (10 atoms, 192 k-points): from 13 s (bands at 73 k-points) to 1.7 min (bands at 320 k-points) on 16 vCPUs, summing to 4.9 min.", "BoltzTraP2, band interpolation and Boltzmann transport, 4 runs (10 atoms): from 2 s (5 bands, 73 irreducible k-points) to 8 s (6 bands, 1,403 irreducible k-points) on 4 vCPUs (Intel Xeon), summing to 16 s.", "Together these used 79 vCPU-minutes."]}}